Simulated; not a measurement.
{"formula": "BaCuPuO5", "space_group": "C2/c", "property": "band gap", "method": {"name": "HSE06, without phonons or spin–orbit coupling", "program": "dft", "known_error": "We have no test on such magnets, and in our tests on four magnetic dioxides of actinides HSE06 missed the measured gap by 0.3 eV on average."}, "notes": ["The least direct gap is taken within one spin.", "HSE06's band edges were sought on its k-mesh, at points where the ground state's bands lie at or near their edges, and where its own levels pointed to a narrower gap. So a place that symmetry doesn't fix is usually taken from those bands, and is only rough.", "HSE06 can hold up moments and open a false gap in a compound of more than divalent copper that is really a metal.", "HSE06 with spin–orbit coupling isn't set up here for magnets.", "Spin–orbit coupling, which is left out, splits a partly filled f shell, and may change this gap markedly.", "Coordinates of k are in the reciprocal axes of the conventional cell.", "The remaining notes are on the crystal's structure and ground state.", "A partly filled 5f shell has several states in r²SCAN, and a calculation can end in one that is up to 0.1 eV per atom above the lowest, with another gap and another ranking of the magnetic orders.", "r²SCAN puts the filled 5f levels of plutonium too high and the empty ones too low, which can close a gap, and then makes its magnetic order unreliable.", "Without a U, r²SCAN can turn an insulating oxide or halide with moments into a metal.", "r²SCAN can give a metal moments that are too large, or that the real one lacks, and can choose the wrong order."], "caution": "The crystal's structure or ground state is in some doubt; see the notes after the results.", "structure": {"cell": {"a": 7.012, "b": 9.692, "c": 7.962, "beta": 111.57}, "sites": [["Ba", "4e", 0, 0.3347, 0.25], ["Cu", "4e", 0, 0.6876, 0.25], ["Pu", "4a", 0, 0, 0], ["O", "4e", 0, 0.0667, 0.25], ["O", "8f", 0.0869, 0.1916, 0.5903], ["O", "8f", 0.2073, 0.4404, 0.9153]], "relaxed_in": "r²SCAN", "starting_structure": "a calculated one from the Alexandria database"}, "values": {"band_gap_eV": 1.66, "gap_type": "indirect", "valence_top_at": "zone-boundary point k = (0.5, 0.5, 0)", "conduction_bottom_at": "near k = (0.29, 0, 0.29)", "least_direct_gap_eV": 1.76, "least_direct_gap_at": "near k = (0.52, 0.6, −0.23)", "band_gap_with_spin_orbit_eV": null}, "ground_state": {"method": "r²SCAN", "program": "dft", "energy_above_hull_meV_per_atom": 147, "band_gap_eV": 0.0, "band_gap_with_spin_orbit_eV": 0.0, "magnetic_order": "ferrimagnetic"}, "notes_on_the_results": {"notes": ["Both edges belong to the majority spin.", "The structure was relaxed as a metal's, since r²SCAN leaves it no gap.", "The remaining notes are on the crystal's structure and ground state.", "The ground state's moments on plutonium are the spins alone, without the orbital moments that spin–orbit coupling brings. The real moments on plutonium, and their order, may be quite different, or they may vanish.", "Spin–orbit coupling takes the ground state's density of states at the Fermi level from 0.09 to 0.12 per eV per atom."]}, "run_times": {"this_property": ["HSE06 single point with band energies, 2 runs (16 atoms, 63 k-points, bands at 8 k-points, spin-polarised): 16 to 29 min each on 16 vCPUs (Intel Xeon).", "PBEsol+U single point, 6 runs (16 atoms, 12 k-points, spin-polarised): 15 to 26 s each on 4 vCPUs (Intel Xeon), summing to 2.3 min.", "PBEsol+U search for the lowest filling of the orbitals (16 atoms, 12 k-points, spin-polarised, light settings): 1.9 min on 4 vCPUs (Intel Xeon).", "Together these used 12 vCPU-hours."]}}